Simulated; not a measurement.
{"formula": "Tl2CrO4", "space_group": "C2/m", "property": "electric field gradients and quadrupole couplings", "method": {"name": "r²SCAN", "program": "dft", "known_error": "In our tests on 74 crystals, 83 quadrupole couplings of various elements lay typically 10% from the measured ones, and within 25% four times in five, though small ones can be far off."}, "notes": ["The gradients are for atoms at rest. Vzz is the tensor's principal value of largest size. A coupling is the size of eQVzz/h, for the isotope's tabulated quadrupole moment Q (Stone, IAEA, INDC(NDS)-0833, 2021). A site's number counts its element's sites in the structure's order.", "Spin–orbit coupling is left out, which can move the gradients at and beside Tl. In our tests it moved some heavy elements' by next to nothing, and Bi's in Bi₂Se₃ by over half.", "We haven't compared a gradient at Tl1, Tl2, Tl3 and Tl4 with measurement, so the known error doesn't cover it.", "The remaining notes are on the crystal's structure and ground state.", "The gap in r²SCAN is typically 20 to 30% too narrow, by our tests."], "caution": "Some of these results are doubtful; see the notes after them.", "values": {"sites": {"Tl1": {"Vzz_1e21_V_per_m2": -5.22, "asymmetry": 0.99}, "Tl2": {"Vzz_1e21_V_per_m2": 2.0, "asymmetry": 0.43}, "Tl3": {"Vzz_1e21_V_per_m2": -11.0, "asymmetry": 0.22}, "Tl4": {"Vzz_1e21_V_per_m2": -11.2, "asymmetry": 0.23}, "Cr1": {"Vzz_1e21_V_per_m2": -0.48, "asymmetry": 0.89, "isotope": "53Cr", "quadrupole_coupling_size_MHz": 1.73, "highest_NQR_line_MHz": 0.97}, "Cr2": {"Vzz_1e21_V_per_m2": 1.21, "asymmetry": 0.26, "isotope": "53Cr", "quadrupole_coupling_size_MHz": 4.39, "highest_NQR_line_MHz": 2.22}, "O1": {"Vzz_1e21_V_per_m2": 2.49, "asymmetry": 0.12, "Vzz_axis": "towards a neighbouring Cr", "isotope": "17O", "quadrupole_coupling_size_MHz": 1.54, "highest_NQR_line_MHz": 0.461}, "O2": {"Vzz_1e21_V_per_m2": 2.27, "asymmetry": 0.07, "Vzz_axis": "towards a neighbouring Cr", "isotope": "17O", "quadrupole_coupling_size_MHz": 1.41, "highest_NQR_line_MHz": 0.422}, "O3": {"Vzz_1e21_V_per_m2": 2.43, "asymmetry": 0.66, "Vzz_axis": "towards a neighbouring Cr", "isotope": "17O", "quadrupole_coupling_size_MHz": 1.51, "highest_NQR_line_MHz": 0.422}, "O4": {"Vzz_1e21_V_per_m2": 2.61, "asymmetry": 0.28, "Vzz_axis": "towards a neighbouring Cr", "isotope": "17O", "quadrupole_coupling_size_MHz": 1.62, "highest_NQR_line_MHz": 0.478}, "O5": {"Vzz_1e21_V_per_m2": 2.73, "asymmetry": 0.5, "Vzz_axis": "towards a neighbouring Cr", "isotope": "17O", "quadrupole_coupling_size_MHz": 1.69, "highest_NQR_line_MHz": 0.485}, "O6": {"Vzz_1e21_V_per_m2": 2.3, "asymmetry": 0.96, "Vzz_axis": "towards a neighbouring Cr", "isotope": "17O", "quadrupole_coupling_size_MHz": 1.42, "highest_NQR_line_MHz": 0.379}}}, "structure": {"cell": {"a": 12.757, "b": 5.795, "c": 14.706, "beta": 113.42}, "sites": [["Tl", "4i", 0.0058, 0, 0.1331], ["Tl", "4i", 0.1225, 0, 0.6323], ["Tl", "4i", 0.3174, 0, 0.8875], ["Tl", "4i", 0.4228, 0, 0.6133], ["Cr", "4i", 0.2235, 0, 0.3615], ["Cr", "4i", 0.3604, 0, 0.1419], ["O", "4i", 0.1723, 0, 0.4475], ["O", "4i", 0.2264, 0, 0.0641], ["O", "4i", 0.3637, 0, 0.4136], ["O", "4i", 0.4432, 0, 0.0796], ["O", "8j", 0.1106, 0.2647, 0.7889], ["O", "8j", 0.1782, 0.2328, 0.2915]], "relaxed_in": "r²SCAN", "starting_structure": "a measured one from the Crystallography Open Database"}, "ground_state": {"method": "r²SCAN", "program": "dft", "energy_above_hull_meV_per_atom": 0, "magnetic_order": "none"}, "notes_on_the_results": {"notes": ["By Löwdin's projections, O1's p orbital along the axis of Vzz holds 1.51 electrons, and the two across it 1.60 each on average; O4's p orbital along the axis of Vzz holds 1.51 electrons, and the two across it 1.61 each on average; O5's p orbital along the axis of Vzz holds 1.51 electrons, and the two across it 1.61 each on average. These counts move charge from anions to cations, so they compare only between sites with like neighbours, and to about 0.03 electron. In our tests an imbalance of under 0.2 electron followed the gradient poorly.", "Where the asymmetry is near 1, Vzz's sign and axis say little."]}, "run_times": {"this_property": ["r²SCAN single point with electric field gradients (28 atoms, 100 k-points): 24 s on 16 vCPUs (AMD EPYC).", "r²SCAN single point (28 atoms, 100 k-points): 23 s on 16 vCPUs (AMD EPYC).", "Together these used 13 vCPU-minutes."]}}